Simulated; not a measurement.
{"formula": "SbCl3F2", "space_group": "I-4", "property": "relaxed structure and formation energy", "method": {"name": "r²SCAN+rVV10", "program": "dft", "known_error": "On crystals of molecules or chains in our tests, it missed measured formation enthalpies by 0.07 eV per atom and volumes by 3% on average; but in 131 F-rich crystals, r²SCAN+rVV10, mostly without a U, made every volume smaller than the measured one, by 6% on average. Its competing phases and elements may have used any of our builds. Put on one zero, their energies agreed within 0.13 meV per atom in nine of ten, but about one magnetic run in fifty ended in another state."}, "notes": ["The values with spin–orbit coupling rest on a further run, with no atom moved. All the others leave it out.", "The hull is built from a list of measured and predicted phases of these elements, in the same method. Most of those were relaxed by a learned potential and then loosely by DFT, which in a few left the potential's cell as it was.", "The cohesive energy is relative to free atoms, and not to free molecules.", "A label such as Cl1 counts that element's sites, in the structure's order.", "The formation energy is relative to rhombohedral Sb, Cl₂ molecules and F₂ molecules.", "Another structure of this formula may hold other molecules, as an isomer does, and then isn't a form of the same compound.", "In a crystal of molecules, the gap in r²SCAN+rVV10 was typically 35 to 45% narrower than by G₀W₀ in our tests."], "structure": {"cell": {"a": 12.787, "c": 7}, "sites": [["Sb", "8g", 0.0459, 0.2234, 0.0198], ["Cl", "8g", 0.04, 0.1838, 0.3403], ["Cl", "8g", 0.0649, 0.635, 0.0166], ["Cl", "8g", 0.1941, 0.7049, 0.4908], ["F", "8g", 0.0394, 0.2056, 0.7536], ["F", "8g", 0.0798, 0.8786, 0.0037]], "relaxed_in": "r²SCAN+rVV10", "before_relaxation": {"source": "a measured one from the Crystallography Open Database", "space_group": "I-4", "cell": {"a": 12.816, "c": 7.581}, "sites": [["Sb", "8g", 0.0479, 0.2228, 0.0047], ["Cl", "8g", 0.0403, 0.1843, 0.3084], ["Cl", "8g", 0.0589, 0.6363, 0.02], ["Cl", "8g", 0.1981, 0.7061, 0.498], ["F", "8g", 0.0414, 0.2128, 0.741], ["F", "8g", 0.0792, 0.8768, 0.004]]}}, "values": {"formation_energy_eV_per_atom": -1.544, "energy_above_hull_meV_per_atom": 0, "cohesive_energy_eV_per_atom": 2.96, "band_gap_eV": 2.44, "gap_is_direct": false, "least_direct_gap_eV": 2.51, "density_g_per_cm3": 3.09, "volume_Å3_per_atom": 23.85, "magnetic_order": "none", "formation_energy_with_spin_orbit_eV_per_atom": -1.538, "band_gap_with_spin_orbit_eV": 2.44, "least_direct_gap_with_spin_orbit_eV": 2.49, "dimensions_of_bonding": 0, "is_polar": false, "nearest_neighbours_Å": {"Sb–F": 1.88, "Sb–Cl": 2.29}, "neighbours": {"Sb": "3 F (1 at 1.88, 1 at 2.07 and 1 at 2.08 Å) and 3 Cl (1 at 2.29 and 2 at 2.30 Å)", "Cl1": "1 Sb at 2.30 Å", "Cl2": "1 Sb at 2.30 Å", "Cl3": "1 Sb at 2.29 Å", "F1": "1 Sb at 1.88 Å", "F2": "2 Sb at 2.07 and 2.08 Å (169° apart)"}, "lowest_mixture_of_other_formulas": [{"formula": "Sb3Cl11F4", "space_group": "P2_1/c", "share_of_atoms": 0.6, "formation_energy_eV_per_atom": -1.339, "structure_is_from": "the Materials Project"}, {"formula": "SbCl2F3", "space_group": "P2_1/c", "share_of_atoms": 0.4, "formation_energy_eV_per_atom": -1.841, "structure_is_from": "the Materials Project"}], "energy_above_that_mixture_meV_per_atom": -4}, "measured": ["Measured at an unlisted temperature: a = 12.816 Å and c = 7.581 Å (Minkwitz et al., Zeitschrift für anorganische und allgemeine Chemie 620, 638, 1994; COD 1535381). The relaxed volume is 8.1% smaller. In the measured cell, the relaxed fractional coordinates put every atom within 0.25 Å of its measured place.", "Measured: volume 25.94 Å³/atom (diffraction)."], "notes_on_the_results": {"notes": ["DFT reaches this structure both by itself and after a learned potential has taken the relaxation's first steps. No distortion of lower symmetry was looked for, except any that an order of spins or orbitals brings, so the crystal may be unstable against one.", "Its volume ends 8% smaller and its cell's c ends 8% shorter than in the measured structure from which it began. The calculation leaves out thermal and zero-point expansion.", "Through its 3 Cl and 3 F, Sb shares corners with 2 Sb (Sb–F–Sb 169°).", "The strongest bonds, judged by their lengths, form separate Sb₄Cl₁₂F₈ groups, and the shortest contact between those is Cl–F at 2.91 Å.", "Another structure of this formula, a measured one (COD 4031372) in space group I4, lies 5 meV per atom above the crystal, which counts as a tie, and has nearly the same volume.", "No moments survive from a start with parallel spins.", "The band gap is indirect, from the zone-boundary point k = (1, 0, 0) to Γ. The least direct gap lies at Γ. Here k is in the reciprocal axes of the conventional cell."]}, "run_times": {"relaxation_and_ground_state": ["r²SCAN+rVV10 single point, 2 runs (24 atoms, spin-polarised): 12 s (3×3×3 k-mesh) and 13 s (24 k-points) on 16 vCPUs.", "r²SCAN+rVV10 single point (24 atoms, 3×3×3 k-mesh): 21 s on 4 vCPUs (Intel Xeon).", "r²SCAN+rVV10 relaxation, 4 runs (24 atoms): from 10 s (3×3×3 k-mesh, 2 steps) to 29 s (24 k-points, 9 steps) on 16 vCPUs, summing to 77 s.", "r²SCAN+rVV10 single point with band energies, 2 runs (24 atoms, 24 k-points): 9 s (bands at 6 k-points) and 10 s (bands at 27 k-points) on 16 vCPUs (AMD EPYC).", "r²SCAN+rVV10+SOC single point with band energies (24 atoms, 3×3×3 k-mesh, bands at 8 k-points): 15 s on 16 vCPUs (AMD EPYC).", "Together these used 38 vCPU-minutes."]}}